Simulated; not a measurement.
{"material": "amorphous Ta₀.₇Mg₀.₃O₂.₀₅ on monolayer WSe₂", "family": "amorphous insulators on monolayer channels", "design": {"channel": "WSe2", "host": "Ta", "guest": "Mg", "share": 0.3, "nitrogen": 0}, "what": "one cell of amorphous Ta₀.₇Mg₀.₃O₂.₀₅", "formula": "Mg10Ta24O70", "method": "Quenched from the melt with the learned potential PET-MAD, which also gave the vibrations, and relaxed with its cell in r²SCAN (our DFT code). The gap with vibrations is from one snapshot, so its difference from the gap at rest is noisy. A gap is at Γ. It passes over one filled level for every 20 anions, and up to as many empty ones that are spread over fewer than ten atoms. The optical permittivity is from r²SCAN in VASP.", "check_against_measurements": {"summary": "This method failed its check, against 20 barriers for holes by photoemission on MoS₂ and WS₂ of one or more layers. A change of insulator was 1.31 eV off (root mean square), where 0.5 was allowed and predicting no change gives 1.28. The values were 1.0 eV off, and the worst, one each of TiO₂ and ZnO, 2.5 eV. Three changes of channel on silica were 0.95 eV off, against 0.57. Six conduction edges by internal photoemission were from 0.4 eV too low to 1.4 eV too high. These figures are from before hydrogen was tethered to the anions in the melt. The channel's gap, which the barrier for electrons subtracts, is unchecked, as are the density, the permittivity and the bonds.", "properties": {}}, "caveats": ["By our own rule, a cell is partly crystallised if its cations' strongest Bragg peak is over half a perfect crystal's. Glassy ones have 0.15 to 0.4 of it, and some lie between.", "The hybrid's gaps of these glasses can miss those of real films by about 2 eV either way. Silica's is 9.9 eV against a measured 8.9 (Afanas'ev and Stesmans, 2000)."], "quench_ps": 14.1, "partly_crystallised": false, "density_g_cm3": 6.044, "optical_permittivity_zz": 3.525, "gap_ev": {"r2scan": 4.159, "hse06": 5.235, "dielectric_dependent_pbe0": 6.322, "dielectric_dependent_pbe0_with_vibrations": 5.992}, "cations": {"Mg": {"anions_around": 4.7, "median_bond_angstrom": 2.038}, "Ta": {"anions_around": 5.25, "median_bond_angstrom": 1.941}}, "largest_force_left_ev_angstrom": 0.037, "structure_from_learned_potential": {"lattice_angstrom": [[11.61, 0.0, 0.0], [0.0, 11.61, 0.0], [0.0, 0.0, 11.61]], "sites_fractional": [["O", 0.7433, 0.0154, 0.8812], ["Mg", 0.9699, 0.9272, 0.24], ["Ta", 0.6736, 0.7394, 0.3568], ["O", 0.3885, 0.1619, 0.5636], ["Mg", 0.8441, 0.6262, 0.5339], ["O", 0.6792, 0.6761, 0.2025], ["O", 0.6043, 0.8118, 0.5022], ["Mg", 0.4581, 0.7165, 0.1087], ["O", 0.971, 0.0905, 0.7545], ["O", 0.5435, 0.2532, 0.9894], ["Ta", 0.9855, 0.8541, 0.5434], ["O", 0.3626, 0.2117, 0.8054], ["O", 0.4047, 0.0715, 0.1002], ["O", 0.3834, 0.8737, 0.2044], ["O", 0.9885, 0.702, 0.5677], ["Ta", 0.5252, 0.0033, 0.2014], ["O", 0.0822, 0.4783, 0.4743], ["O", 0.492, 0.8173, 0.984], ["Ta", 0.8974, 0.0404, 0.898], ["O", 0.6228, 0.9834, 0.0768], ["O", 0.8508, 0.4898, 0.4387], ["Ta", 0.6856, 0.4253, 0.4183], ["O", 0.5924, 0.874, 0.286], ["O", 0.6656, 0.4351, 0.5881], ["O", 0.1693, 0.4875, 0.9083], ["O", 0.122, 0.272, 0.844], ["O", 0.9486, 0.4269, 0.8209], ["O", 0.3356, 0.9798, 0.7028], ["O", 0.88, 0.5301, 0.2131], ["O", 0.7458, 0.6853, 0.6532], ["Ta", 0.2472, 0.6001, 0.2314], ["Ta", 0.7427, 0.541, 0.132], ["Ta", 0.6183, 0.8927, 0.9326], ["O", 0.9464, 0.8738, 0.8872], ["O", 0.6038, 0.1387, 0.2456], ["O", 0.2367, 0.7351, 0.3347], ["O", 0.4447, 0.0298, 0.3698], ["Ta", 0.6946, 0.8297, 0.6385], ["O", 0.8122, 0.2794, 0.7166], ["Ta", 0.3316, 0.1399, 0.415], ["O", 0.6455, 0.5936, 0.4201], ["O", 0.7388, 0.7879, 0.9682], ["O", 0.099, 0.9089, 0.6475], ["O", 0.0477, 0.2966, 0.6252], ["O", 0.2919, 0.2636, 0.9996], ["Ta", 0.9817, 0.4757, 0.3357], ["Mg", 0.6438, 0.2783, 0.1434], ["O", 0.9531, 0.0349, 0.0517], ["O", 0.1792, 0.2203, 0.4515], ["Ta", 0.9738, 0.2555, 0.7651], ["Mg", 0.5774, 0.9732, 0.4532], ["O", 0.2544, 0.3924, 0.6816], ["Ta", 0.4644, 0.0896, 0.6996], ["Ta", 0.5319, 0.4411, 0.9871], ["O", 0.7957, 0.2112, 0.1701], ["Ta", 0.782, 0.1446, 0.3219], ["O", 0.109, 0.1741, 0.1552], ["O", 0.2556, 0.4344, 0.2058], ["Ta", 0.2429, 0.8854, 0.2787], ["Ta", 0.2054, 0.9181, 0.7746], ["O", 0.2209, 0.0237, 0.3665], ["O", 0.3595, 0.2398, 0.2943], ["O", 0.7243, 0.0224, 0.4026], ["O", 0.8377, 0.9046, 0.6059], ["Ta", 0.1782, 0.3659, 0.5352], ["Mg", 0.213, 0.6547, 0.9335], ["O", 0.5704, 0.0053, 0.6193], ["O", 0.7582, 0.2741, 0.4186], ["Mg", 0.1259, 0.0405, 0.0575], ["O", 0.5552, 0.5859, 0.0455], ["O", 0.0038, 0.3268, 0.3034], ["Ta", 0.9011, 0.7568, 0.9917], ["Mg", 0.0755, 0.1704, 0.3202], ["O", 0.9071, 0.209, 0.9223], ["Mg", 0.9453, 0.2166, 0.0926], ["Ta", 0.4184, 0.1608, 0.9649], ["Ta", 0.0016, 0.4947, 0.9512], ["O", 0.5312, 0.3729, 0.3988], ["O", 0.9319, 0.0824, 0.313], ["O", 0.8197, 0.7555, 0.4071], ["O", 0.6961, 0.4105, 0.0411], ["Ta", 0.4067, 0.4042, 0.2975], ["O", 0.611, 0.8444, 0.7737], ["O", 0.0345, 0.8804, 0.3946], ["Ta", 0.263, 0.3509, 0.8405], ["O", 0.1348, 0.9101, 0.1676], ["O", 0.0888, 0.5782, 0.2595], ["O", 0.404, 0.5749, 0.2835], ["O", 0.1814, 0.0065, 0.9035], ["Mg", 0.1768, 0.3174, 0.1142], ["O", 0.915, 0.8047, 0.1367], ["O", 0.2848, 0.6642, 0.0899], ["O", 0.4864, 0.3861, 0.1506], ["O", 0.0436, 0.663, 0.9593], ["O", 0.5673, 0.2262, 0.7035], ["O", 0.2396, 0.7745, 0.8234], ["O", 0.6147, 0.437, 0.8377], ["Ta", 0.6681, 0.3457, 0.7181], ["O", 0.4948, 0.043, 0.8644], ["O", 0.0203, 0.384, 0.0625], ["O", 0.3049, 0.4114, 0.439], ["O", 0.8507, 0.5835, 0.9987], ["O", 0.3911, 0.4464, 0.9044], ["O", 0.6902, 0.4357, 0.2534]]}, "structure_after_r2scan": {"lattice_angstrom": [[11.541, 0.383, 0.15], [0.383, 11.73, 0.15], [0.15, 0.15, 11.597]], "sites_fractional": [["O", 0.7461, 0.0228, 0.8976], ["Mg", 0.9731, 0.9402, 0.2227], ["Ta", 0.6842, 0.7319, 0.3554], ["O", 0.3806, 0.1616, 0.5681], ["Mg", 0.9063, 0.6049, 0.536], ["O", 0.6768, 0.6788, 0.1984], ["O", 0.6288, 0.8051, 0.5098], ["Mg", 0.4456, 0.7281, 0.0952], ["O", 0.9666, 0.0933, 0.7601], ["O", 0.5434, 0.2535, 0.9862], ["Ta", 0.0133, 0.8589, 0.5351], ["O", 0.3629, 0.2129, 0.8078], ["O", 0.4057, 0.0772, 0.1054], ["O", 0.3875, 0.8739, 0.2127], ["O", 0.0287, 0.7097, 0.5628], ["Ta", 0.5252, 0.0017, 0.2103], ["O", 0.0505, 0.4866, 0.4846], ["O", 0.4917, 0.8206, 0.9659], ["Ta", 0.9, 0.0413, 0.9077], ["O", 0.6158, 0.9651, 0.0817], ["O", 0.8383, 0.488, 0.4313], ["Ta", 0.6771, 0.435, 0.4189], ["O", 0.6063, 0.8786, 0.2995], ["O", 0.6437, 0.4356, 0.5855], ["O", 0.1605, 0.487, 0.8981], ["O", 0.1204, 0.2705, 0.8407], ["O", 0.941, 0.4279, 0.8227], ["O", 0.3461, 0.9773, 0.7157], ["O", 0.8709, 0.5125, 0.2015], ["O", 0.7928, 0.6671, 0.6516], ["Ta", 0.2392, 0.6014, 0.2257], ["Ta", 0.7258, 0.5386, 0.1238], ["Ta", 0.6176, 0.8985, 0.9275], ["O", 0.9484, 0.8747, 0.898], ["O", 0.6083, 0.1317, 0.2418], ["O", 0.2357, 0.732, 0.329], ["O", 0.4491, 0.0294, 0.3777], ["Ta", 0.7292, 0.8096, 0.6348], ["O", 0.8068, 0.288, 0.721], ["Ta", 0.327, 0.1391, 0.4198], ["O", 0.6243, 0.5978, 0.4141], ["O", 0.7386, 0.7905, 0.9746], ["O", 0.1168, 0.9182, 0.6383], ["O", 0.0378, 0.2967, 0.6278], ["O", 0.2857, 0.2656, 0.9999], ["Ta", 0.9726, 0.4787, 0.3228], ["Mg", 0.6393, 0.273, 0.1365], ["O", 0.9572, 0.036, 0.0624], ["O", 0.1729, 0.2223, 0.4571], ["Ta", 0.9668, 0.2573, 0.7715], ["Mg", 0.5869, 0.9658, 0.4589], ["O", 0.2405, 0.3904, 0.6757], ["Ta", 0.4649, 0.092, 0.7], ["Ta", 0.5201, 0.442, 0.9882], ["O", 0.7952, 0.2196, 0.175], ["Ta", 0.7774, 0.1486, 0.327], ["O", 0.1095, 0.1716, 0.1568], ["O", 0.2511, 0.4393, 0.1966], ["Ta", 0.2372, 0.8853, 0.2837], ["Ta", 0.211, 0.918, 0.7744], ["O", 0.2233, 0.0291, 0.3645], ["O", 0.356, 0.2392, 0.2988], ["O", 0.7284, 0.0289, 0.4142], ["O", 0.8592, 0.8958, 0.5941], ["Ta", 0.1597, 0.3698, 0.5346], ["Mg", 0.2085, 0.6472, 0.929], ["O", 0.5712, 0.0061, 0.6199], ["O", 0.7532, 0.2789, 0.4178], ["Mg", 0.1331, 0.0453, 0.0553], ["O", 0.545, 0.5851, 0.0472], ["O", 0.0274, 0.3343, 0.3011], ["Ta", 0.8997, 0.7585, 0.0013], ["Mg", 0.0771, 0.1674, 0.3241], ["O", 0.9059, 0.21, 0.9297], ["Mg", 0.9458, 0.2188, 0.0958], ["Ta", 0.4209, 0.1649, 0.968], ["Ta", 0.9929, 0.4937, 0.9501], ["O", 0.5246, 0.3742, 0.3976], ["O", 0.9334, 0.0877, 0.3164], ["O", 0.8337, 0.723, 0.4001], ["O", 0.6882, 0.4097, 0.0363], ["Ta", 0.3996, 0.4014, 0.2996], ["O", 0.6496, 0.8454, 0.7703], ["O", 0.0578, 0.8857, 0.3808], ["Ta", 0.2545, 0.3507, 0.8375], ["O", 0.1448, 0.9125, 0.1611], ["O", 0.0782, 0.5858, 0.2633], ["O", 0.3926, 0.5669, 0.2832], ["O", 0.1696, 0.0067, 0.898], ["Mg", 0.1731, 0.3162, 0.1261], ["O", 0.9153, 0.8087, 0.1438], ["O", 0.28, 0.6672, 0.0833], ["O", 0.4818, 0.3809, 0.1488], ["O", 0.039, 0.6566, 0.9652], ["O", 0.5665, 0.2222, 0.7035], ["O", 0.2396, 0.7724, 0.825], ["O", 0.6027, 0.436, 0.8364], ["Ta", 0.6549, 0.3449, 0.7162], ["O", 0.5024, 0.0447, 0.8683], ["O", 0.019, 0.381, 0.0595], ["O", 0.2825, 0.4138, 0.431], ["O", 0.8443, 0.5864, 0.9992], ["O", 0.381, 0.4456, 0.9051], ["O", 0.6761, 0.4462, 0.2516]]}, "run_times": ["r²SCAN and HSE06 on the channel in our DFT code, 2 runs (3 to 12 atoms): 24 to 45 s each on 16 vCPUs (AMD EPYC, Intel Xeon).", "melt, quench and vibrations of the glass with PET-MAD, 6 runs (104 atoms): 2,149 to 2,491 s each on 4 vCPUs (AMD EPYC).", "r²SCAN relaxation of the glass in our DFT code, 6 runs (104 atoms): 191 to 600 s each on 16 vCPUs (AMD EPYC, Intel Xeon).", "levels of the glass in our DFT code, once with HSE06 and twice with dielectric-dependent PBE0, 6 runs (104 atoms): 211 to 455 s each on 16 vCPUs (AMD EPYC, Intel Xeon).", "melt and quench of the film with PET-MAD, 16 runs (134 atoms): 938 to 2,247 s each on 4 vCPUs (AMD EPYC, Intel Xeon).", "relaxation of the sheet on the film with PET-MAD and D3, 16 runs (170 atoms): 313 to 1,190 s each on 4 vCPUs (AMD EPYC, Intel Xeon).", "r²SCAN+rVV10 relaxation of the stack in our DFT code, 16 runs (170 atoms): 83 to 154 s each on 16 vCPUs (AMD EPYC)."]}